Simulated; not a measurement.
{"formula": "ScTi5Fe6", "space_group": "Immm", "property": "electric field gradients and quadrupole couplings", "method": {"name": "r²SCAN", "program": "dft", "known_error": "In our tests on 74 crystals, 83 quadrupole couplings of various elements lay typically 10% from the measured ones, and within 25% four times in five, though small ones can be far off."}, "notes": ["The remaining notes are on the crystal's structure and ground state.", "r²SCAN puts the magnetic metals Cr, Fe and Co too low in energy beside many of their compounds, so one that has been made can seem unstable, most of all where that element is among its competing phases."], "caution": "Some of these results are doubtful; see the notes after them.", "structure": {"cell": {"a": 4.188, "b": 5.929, "c": 12.562}, "sites": [["Sc", "2a", 0, 0, 0], ["Ti", "2d", 0.5, 0, 0.5], ["Ti", "4i", 0, 0, 0.3339], ["Ti", "4j", 0.5, 0, 0.1683], ["Fe", "4h", 0, 0.2405, 0.5], ["Fe", "8l", 0, 0.2546, 0.1702]], "relaxed_in": "r²SCAN", "starting_structure": "a calculated one from the Alexandria database"}, "values": {"sites": null}, "ground_state": {"method": "r²SCAN", "program": "dft", "energy_above_hull_meV_per_atom": 55, "magnetic_order": "none"}, "notes_on_the_results": {"notes": ["The gradients are for atoms at rest. Vzz is the tensor's principal value of largest size, in 10²¹ V/m², and η its asymmetry. C_Q is the size of eQVzz/h, for ⁴⁵Sc, which has spin 7/2 and Q = −220 mb (Stone, IAEA, INDC(NDS)-0833, 2021). A site's number counts its element's sites in the structure's order. None is given as a value, since a gradient at Sc didn't settle.", "The gradient at Sc didn't settle, since its Vzz of about −0.15 changes by 0.07 on a coarser mesh of k-points.", "Vzz at other sites: Ti1 +0.94 (with η = 0.84, so of unsure sign), Ti2 +0.12, Ti3 −0.47, Fe1 −0.71, Fe2 +0.54. Vzz at Ti2 and Fe2 is unsure, since it changes much with the k-points.", "At another element's site that isn't called unsure, a coarser mesh of k-points may change the gradient by up to a quarter, or by 0.04 × 10²¹ V/m² where it is small."]}, "run_times": {"this_property": ["r²SCAN single point with electric field gradients (12 atoms, 1,125 k-points): 18 s on 16 vCPUs (AMD EPYC).", "r²SCAN single point with electric field gradients (12 atoms, 560 k-points): 25 s on 4 vCPUs (AMD EPYC).", "Together these used 6.5 vCPU-minutes."]}}